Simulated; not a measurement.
{"formula": "SiC", "crystal": "3C-SiC", "space_group": "F-43m", "property": "how much a point defect lowers the lattice thermal conductivity", "of": {"defect": "Zn on Si's site", "site": "4a (0, 0, 0)", "charge": 0, "unpaired_electrons": 2, "guest's_distance_from_that_site_in_r²SCAN_Å": 0.06, "masses_amu": {"Zn": 65.4, "Si": 28.1}, "1e20_per_cm3_as_percent_of_the_atoms": 0.1}, "series": ["Defects on Si's site in 3C-SiC, at a charge of 0, as scatterers of heat", "Zn on Si's site in 3C-SiC, at each charge, as a scatterer of heat", "Zn on Si's site in different crystals, at a charge of 0, as a scatterer of heat"], "method": {"programs": "VASP 6.6.1 for the forces, phono3py 4.13 for three-phonon scattering and the Boltzmann equation, FourPhonon 1.3 for four-phonon scattering, and our own scripts for the sum over the three lowest branches, isotope scattering (by Tamura's formula), relaxations, force constants and T-matrix", "steps": ["The defect's spin and starting structure were taken from a separate search of ours in VASP, among several structures.", "It was relaxed in r²SCAN in supercells of 64 and 216 sites, and from r²SCAN's structure in HSE06 and in PBEsol in 64, each at that method's own lattice constants, with its spin held. Its distances and stretching constants are given for the large supercell in r²SCAN, and for the small one in the other two. ", "In each of those, force constants were calculated for the guest and its first neighbours, and for any far-moved or spin-bearing atoms and their neighbours, by moves of ±0.02 Å, with symmetry used for equivalent atoms. In r²SCAN's small supercell that was done for the nearest 17 atoms, out to about the second neighbours, and every method takes the outer ones' part from there. HSE06 and PBEsol take the change from the small supercell to the large one from r²SCAN. Further out, to about 8 Å, the change in the force constants comes from the defect's strain and the pure crystal's third-order constants.", "Each phonon's rate of scattering is the T-matrix's, which holds to all orders for one defect in an endless crystal (after Mingo and others, 2010). It's averaged over the defect's orientations, multiplied by the concentration, and added to the phonon's other rates. A rate that is given for a frequency is a weighted mean over the phonons within about 12% of it, each scaled to it as the fourth power (or within about 20% and as the square, for the pure crystal's). So near a sharp resonance it can be far from the rate at that very frequency. Mass and bonds interfere, so their separate parts don't add up to the whole. A resonance here is a frequency at which one scattering channel's phase shift rises through an odd multiple of π/2, where that channel scatters as strongly as it can. It may be sharp or very broad, and is counted only if the shift goes on by at least 0.1π before it falls back. The shifts are found with the crystal's spectrum smoothed over about 0.2% of its highest frequency, so a resonance that needs a sharper feature of that spectrum, such as a flat band's edge, isn't counted. In 200 tests on coarser grids of frequencies and wavevectors, 96% gave the same result within 3%. In the others the lowest resonance moved by up to 60%, or was found on only one grid.", "The pure crystal was relaxed in each method, at 0 K and with no thermal expansion. HSE06's was relaxed in r²SCAN with the hybrid's change in the forces and stress added, as found in a supercell of 64 atoms.", "Its harmonic force constants come from moving each atom by ±0.02 Å, in r²SCAN in a supercell of 216 atoms. HSE06's and PBEsol's are those, plus the method's own difference from r²SCAN in 64 atoms. Each supercell has one k-point, away from Γ, and a cutoff of 420 eV. The dipoles' long-range part has VASP's Born charges in PBEsol, and the electronic permittivity in r²SCAN from our DFT code. It's multiplied by 1.02 in HSE06 and 0.92 in PBEsol, as fitted to their distant force constants.", "Its third- and fourth-order constants were fitted to the forces in small, randomly shaken supercells, in r²SCAN and in PBEsol. HSE06 has no fit of its own. It takes r²SCAN's, with the third order multiplied by 1.02, the ratio of the two methods' cubic forces in one shaken supercell.", "The conductivity is the lattice's alone, with three-phonon, four-phonon and natural isotope scattering, and is a mean over directions unless one is named. Relaxation times were summed over a mesh of 29,791 wavevectors, except in the three lowest branches, which our own script summed over 6,000 distinct ones that crowd towards Γ. There the three- and four-phonon rates are interpolated, with the three-phonon ones near Γ calculated on meshes two and four times as fine. For longer waves than were calculated, both are taken to fall as the square of the frequency. What the full solution of the Boltzmann equation adds to the relaxation times' result was taken from a mesh of 9,261 wavevectors, and the tunnelling between branches was added."], "known_error": "This method missed our pass mark against measurements at 300 K. For 11 impurities that give few free carriers, r²SCAN's added thermal resistivity is typically off by a factor of 1.6, either way, where the mark was 1.5. The worst three are off by 2.5 to 3, and the conductivity itself typically by 22%. Of 21 pairs of their samples that differ clearly, 15 are in the right order. A twelfth impurity gave no result. The change in the force constants is cut off beyond the nearest atoms, in every method alike. Against r²SCAN's own forces for a frozen sound wave, on ten dopants, that put the bonds' part of the scattering off by about 10% in the middle of the acoustic band, and by a typical factor of 1.5 (2.7 at worst) at the lowest frequencies tested, either way. Against published calculations of 12 defects, r²SCAN's added resistivity is within 40% for nine. For three shallow dopants it's about two to four times smaller than theirs, which we haven't explained."}, "results": {"r²SCAN": {"mean_conductivity_at_300_K_W_per_m_K": {"pure": 477, "1e17 per cm³": 472, "1e18 per cm³": 444, "1e19 per cm³": 341, "1e20 per cm³": 172, "1e21 per cm³": 54.2}, "defects_per_cm3_that_lower_it_by": {"a tenth": 1.7e+18, "half": 4.1e+19}, "with_1e20_defects_per_cm3": {"fall_at_300_K_percent": 64, "added_thermal_resistivity_at_300_K_m_K_per_kW": 3.7, "conductivity_at_300_K_with_part_of_the_scattering_W_per_m_K": {"the change of mass alone": 263, "the change of the bonds alone": 193}, "other_conductivities_W_per_m_K": {"at 200 K": {"pure": 921, "with_defects": 235}, "at 400 K": {"pure": 317, "with_defects": 139}, "at 600 K": {"pure": 190, "with_defects": 102}, "with boundaries that limit free paths to 20 nm, at 300 K": {"pure": 37.9, "with_defects": 29.1}, "with boundaries that limit free paths to 100 nm, at 300 K": {"pure": 115, "with_defects": 60.2}, "with boundaries that limit free paths to 1000 nm, at 300 K": {"pure": 282, "with_defects": 92.1}}, "below_which_half_of_the_heat_is_carried_by_relaxation_times_at_300_K": {"frequency_THz": {"pure": 5.7}, "free_path_nm": {"pure": 470}}, "mean_scattering_rates_of_phonons_at_300_K_per_ns": {"2 THz": {"by_the_defects": 1.2, "by_their_mass_alone": 0.13, "by_their_bonds_alone": 0.85, "in_the_pure_crystal": 1.9}, "3 THz": {"by_the_defects": 14, "by_their_mass_alone": 0.81, "by_their_bonds_alone": 5.6, "in_the_pure_crystal": 9.2}, "4 THz": {"by_the_defects": 440, "by_their_mass_alone": 3.6, "by_their_bonds_alone": 28, "in_the_pure_crystal": 8.1}, "6 THz": {"by_the_defects": 160, "by_their_mass_alone": 56, "by_their_bonds_alone": 250, "in_the_pure_crystal": 25}, "8 THz": {"by_the_defects": 120, "by_their_mass_alone": 120, "by_their_bonds_alone": 150, "in_the_pure_crystal": 28}, "12 THz": {"by_the_defects": 86, "by_their_mass_alone": 47, "by_their_bonds_alone": 80, "in_the_pure_crystal": 100}}}, "lowest_resonance": {"frequency_THz": 4.1}, "the_guest's_neighbours": [{"to": "1 C", "distance_Å": 1.97, "stretching_constant_eV_per_Å2": 9.0}, {"to": "3 C", "distance_Å": 2.07, "stretching_constant_eV_per_Å2": 2.2}], "Si's_neighbours_in_the_pure_crystal": [{"to": "4 C", "distance_Å": 1.89, "stretching_constant_eV_per_Å2": 10.0}], "principal_stiffnesses_against_moving_that_atom_alone_eV_per_Å2": {"Zn": [6.5, 6.5, 15.3], "Si in the pure crystal": [26.3, 26.3, 26.3]}}, "HSE06": {"mean_conductivity_at_300_K_W_per_m_K": {"pure": 517, "1e17 per cm³": 512, "1e18 per cm³": 479, "1e19 per cm³": 361, "1e20 per cm³": 176, "1e21 per cm³": 54.5}, "defects_per_cm3_that_lower_it_by": {"a tenth": 1.5e+18, "half": 3.6e+19}, "with_1e20_defects_per_cm3": {"fall_at_300_K_percent": 66, "added_thermal_resistivity_at_300_K_m_K_per_kW": 3.7, "conductivity_at_300_K_with_part_of_the_scattering_W_per_m_K": {"the change of mass alone": 277, "the change of the bonds alone": 198}, "other_conductivities_W_per_m_K": {"at 200 K": {"pure": 986, "with_defects": 237}, "at 400 K": {"pure": 344, "with_defects": 144}, "at 600 K": {"pure": 207, "with_defects": 107}, "with boundaries that limit free paths to 20 nm, at 300 K": {"pure": 39.1, "with_defects": 29.9}, "with boundaries that limit free paths to 100 nm, at 300 K": {"pure": 121, "with_defects": 62.3}, "with boundaries that limit free paths to 1000 nm, at 300 K": {"pure": 305, "with_defects": 95.4}}, "below_which_half_of_the_heat_is_carried_by_relaxation_times_at_300_K": {"frequency_THz": {"pure": 5.8}, "free_path_nm": {"pure": 510}}, "mean_scattering_rates_of_phonons_at_300_K_per_ns": {"2 THz": {"by_the_defects": 1.3, "by_their_mass_alone": 0.13, "by_their_bonds_alone": 0.92, "in_the_pure_crystal": 1.9}, "3 THz": {"by_the_defects": 17, "by_their_mass_alone": 0.81, "by_their_bonds_alone": 6.2, "in_the_pure_crystal": 8.5}, "4 THz": {"by_the_defects": 480, "by_their_mass_alone": 3.6, "by_their_bonds_alone": 32, "in_the_pure_crystal": 7.4}, "6 THz": {"by_the_defects": 160, "by_their_mass_alone": 56, "by_their_bonds_alone": 250, "in_the_pure_crystal": 22}, "8 THz": {"by_the_defects": 120, "by_their_mass_alone": 120, "by_their_bonds_alone": 150, "in_the_pure_crystal": 28}, "12 THz": {"by_the_defects": 85, "by_their_mass_alone": 47, "by_their_bonds_alone": 79, "in_the_pure_crystal": 91}}}, "lowest_resonance": {"frequency_THz": 4.0}, "the_guest's_neighbours": [{"to": "1 C", "distance_Å": 1.96, "stretching_constant_eV_per_Å2": 9.4}, {"to": "3 C", "distance_Å": 2.08, "stretching_constant_eV_per_Å2": 3.2}], "Si's_neighbours_in_the_pure_crystal": [{"to": "4 C", "distance_Å": 1.88, "stretching_constant_eV_per_Å2": 10.5}], "principal_stiffnesses_against_moving_that_atom_alone_eV_per_Å2": {"Zn": [6.3, 6.3, 15.7], "Si in the pure crystal": [27.0, 27.0, 27.0]}}, "PBEsol": {"mean_conductivity_at_300_K_W_per_m_K": {"pure": 463, "1e17 per cm³": 458, "1e18 per cm³": 429, "1e19 per cm³": 326, "1e20 per cm³": 163, "1e21 per cm³": 52.9}, "defects_per_cm3_that_lower_it_by": {"a tenth": 1.6e+18, "half": 3.9e+19}, "with_1e20_defects_per_cm3": {"fall_at_300_K_percent": 65, "added_thermal_resistivity_at_300_K_m_K_per_kW": 4.0, "conductivity_at_300_K_with_part_of_the_scattering_W_per_m_K": {"the change of mass alone": 252, "the change of the bonds alone": 187}, "other_conductivities_W_per_m_K": {"at 200 K": {"pure": 892, "with_defects": 229}, "at 400 K": {"pure": 306, "with_defects": 130}, "at 600 K": {"pure": 182, "with_defects": 95.0}, "with boundaries that limit free paths to 20 nm, at 300 K": {"pure": 37.5, "with_defects": 28.3}, "with boundaries that limit free paths to 100 nm, at 300 K": {"pure": 113, "with_defects": 57.7}, "with boundaries that limit free paths to 1000 nm, at 300 K": {"pure": 279, "with_defects": 89.1}}, "below_which_half_of_the_heat_is_carried_by_relaxation_times_at_300_K": {"frequency_THz": {"pure": 5.5}, "free_path_nm": {"pure": 510}}, "mean_scattering_rates_of_phonons_at_300_K_per_ns": {"2 THz": {"by_the_defects": 1.2, "by_their_mass_alone": 0.15, "by_their_bonds_alone": 0.91, "in_the_pure_crystal": 2.6}, "3 THz": {"by_the_defects": 11, "by_their_mass_alone": 0.97, "by_their_bonds_alone": 5.7, "in_the_pure_crystal": 8.7}, "4 THz": {"by_the_defects": 240, "by_their_mass_alone": 4.5, "by_their_bonds_alone": 25, "in_the_pure_crystal": 7.2}, "6 THz": {"by_the_defects": 160, "by_their_mass_alone": 77, "by_their_bonds_alone": 180, "in_the_pure_crystal": 25}, "8 THz": {"by_the_defects": 110, "by_their_mass_alone": 95, "by_their_bonds_alone": 140, "in_the_pure_crystal": 32}, "12 THz": {"by_the_defects": 100, "by_their_mass_alone": 45, "by_their_bonds_alone": 99, "in_the_pure_crystal": 100}}}, "lowest_resonance": {"frequency_THz": 4.3}, "the_guest's_neighbours": [{"to": "1 C", "distance_Å": 1.96, "stretching_constant_eV_per_Å2": 8.6}, {"to": "3 C", "distance_Å": 2.06, "stretching_constant_eV_per_Å2": 4.0}], "Si's_neighbours_in_the_pure_crystal": [{"to": "4 C", "distance_Å": 1.89, "stretching_constant_eV_per_Å2": 10.1}], "principal_stiffnesses_against_moving_that_atom_alone_eV_per_Å2": {"Zn": [7.3, 7.3, 14.5], "Si in the pure crystal": [25.2, 25.2, 25.2]}}}, "agreement": "At 300 K, 1e20 of these defects per cm³ lower the mean conductivity by 64% in r²SCAN, 66% in HSE06 and 65% in PBEsol. So the methods agree closely on the added resistivity, whose largest value is 1.06 times the smallest. Beside that of the Si that it replaces, the guest's mean stiffness is 64% lower in r²SCAN, 65% lower in HSE06 and 61% lower in PBEsol. In every method the change of the bonds alone scatters more than that of mass. The lowest resonance is at 4.1 THz in r²SCAN, 4.0 THz in HSE06 and 4.3 THz in PBEsol.", "structure": {"host": {"cell_in_Å": {"r²SCAN": {"a": 4.354}, "HSE06": {"a": 4.344}, "PBEsol": {"a": 4.358}}, "sites_in_r²SCAN": [["Si", "4a", 0.0, 0.0, 0.0], ["C", "4c", 0.25, 0.25, 0.25]], "starting_structure": "a measured one from the Crystallography Open Database"}, "the_guest's_place_in_r²SCAN_as_fractions_of_the_cell": [0.992, 0.992, 0.008], "nearby_atoms_in_r²SCAN_in_Å_from_the_guest_with_x_along_a_and_y_in_the_plane_of_a_and_b": [["Zn", 0.0, 0.0, 0.0], ["C", -1.14, -1.14, 1.13], ["C", 1.23, 1.23, 1.13], ["C", -1.13, 1.23, -1.23], ["C", 1.23, -1.13, -1.23], ["Si", -2.15, -2.15, -0.01], ["Si", 0.01, -2.15, 2.15], ["Si", -2.15, 0.01, 2.15], ["Si", -2.15, 0.02, -2.22], ["Si", 2.22, 0.02, 2.15], ["Si", 2.22, -2.15, -0.02], ["Si", 0.02, -2.15, -2.22], ["Si", -2.15, 2.22, -0.02], ["Si", 0.02, 2.22, 2.15], ["Si", 2.23, 2.23, -0.05], ["Si", 0.05, 2.23, -2.23], ["Si", 2.23, 0.05, -2.23]]}, "notes": {"on all the methods": ["These values are for this defect alone, spread at random, with no clusters or precipitates. The higher concentrations may be far more than the crystal can dissolve.", "Scattering by the defect's spin, or by its hopping between equivalent distortions, is left out.", "Spin–orbit coupling is left out.", "In r²SCAN, the added resistivity at 1e20 per cm³ changes by 6.1% without the finest mesh of wavevectors, by relaxation times, and by 4% if the second neighbours' own force constants come from the strain alone.", "The pure crystal's own force constants and scattering rates were calculated once beforehand, in 93 core-hours, which the runs below leave out."]}, "run_times": ["r²SCAN relaxation in VASP, 2 runs (64 to 216 atoms): 554 to 2,268 s each on 32 vCPUs (AMD EPYC, Intel Xeon).", "r²SCAN relaxation in VASP, 2 runs (64 atoms): 181 to 304 s each on 16 vCPUs (Intel Xeon).", "r²SCAN force constants in VASP (64 atoms): 1,214 s on 16 vCPUs (Intel Xeon).", "the change in the force constants, and the supercell's stability, 4 runs: 1 to 3 s each on 4 vCPUs (AMD EPYC, Intel Xeon).", "r²SCAN force constants in VASP, 3 runs (216 atoms): 2,500 to 4,012 s each on 32 vCPUs (AMD EPYC, Intel Xeon).", "the T-matrix, and the Boltzmann equation in phono3py, 3 runs: 331 to 510 s each on 16 vCPUs (AMD EPYC, Intel Xeon).", "the scattering's phase shifts, for any resonances, 3 runs: 66 to 91 s each on 16 vCPUs (AMD EPYC).", "HSE06 relaxation in VASP (64 atoms): 383 s on 16 vCPUs (AMD EPYC).", "HSE06 single point, with the orbitals' phases, in VASP (64 atoms): 190 s on 16 vCPUs (Intel Xeon).", "HSE06 force constants in VASP (64 atoms): 1,617 s on 16 vCPUs (AMD EPYC).", "PBEsol relaxation in VASP (64 atoms): 66 s on 16 vCPUs (Intel Xeon).", "PBEsol force constants in VASP (64 atoms): 378 s on 16 vCPUs (Intel Xeon)."]}